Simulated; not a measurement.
{"formula": "Ba4HfTi3O12", "space_group": "I4mm", "property": "core-level binding energy in X-ray photoemission", "of": {"line": "Ba 3d5/2"}, "method": {"name": "HSE06 without the valence electrons' spin–orbit coupling, with a core electron taken out of one atom in a supercell of 80 atoms, and the valence electrons relaxed (ΔSCF)", "program": "dft", "known_error": "In our tests without moments, this calculation in HSE06 put 15 measured lines of elements past Ti too low by 0.4 to 2.8 eV, and in our runs it put the 3d lines of Ba and Cs about 5 eV below estimates that add r²SCAN's shift to the metal's measured line, so only differences between one element's crystals should be set against measurements."}, "notes": ["The hole leaves the supercell charged. The DFT code adds 0.39 eV for its periodic images, with the electrons' permittivity of 5.0 to 5.4 that it gives in r²SCAN.", "Counted from the valence band's top, an energy tells as much of that top as of the atom's charge, and a spectrum that is counted from the Fermi level would lie higher.", "The energies are the calculation's own, with no measured line to set their scale. In the supercell, the DFT code's search for a lower state of the electrons was off. Satellites, vibrations and surfaces are left out.", "The remaining notes are on the crystal's structure and ground state.", "The gap in r²SCAN is typically 20 to 30% too narrow, by our tests."], "values": {"binding_energy_from_the_valence_band_top_eV": 772.7, "counted_from": "the valence band's top"}, "structure": {"cell": {"a": 8.061, "c": 8.185}, "sites": [["Ba", "8c", 0.2493, 0.2493, 0], ["Hf", "2a", 0, 0, 0.2527], ["Ti", "2a", 0, 0, 0.7507], ["Ti", "4b", 0, 0.5, 0.2377], ["O", "2a", 0, 0, 0.0001], ["O", "2a", 0, 0, 0.5129], ["O", "4b", 0, 0.5, 0.0154], ["O", "8d", 0.2496, 0, 0.7557], ["O", "8d", 0.2574, 0, 0.2584]], "relaxed_in": "r²SCAN", "starting_structure": "an ordered model of a disordered alloy, made by putting other elements into a structure from the Materials Project or the Crystallography Open Database and relaxing it with the learned potential PET-OMat"}, "ground_state": {"method": "r²SCAN", "program": "dft", "energy_above_hull_meV_per_atom": 8, "magnetic_order": "none"}, "notes_on_the_results": {"notes": ["The same calculation in plain r²SCAN gives 776.33 eV. Part of that difference is the core's own, and alike in all of the element's crystals."]}, "run_times": {"this_property": ["HSE06 single point (20 atoms, 16 k-points): 22 s on 16 vCPUs (AMD EPYC).", "r²SCAN DFPT permittivity and Born charges with their ground state (20 atoms, 4×4×4 k-mesh, further k-points of its own for the field's response): 19 s on 16 vCPUs (AMD EPYC).", "pydefect, image-charge correction: 2 s on 4 vCPUs (AMD EPYC).", "HSE06 ΔSCF core-level binding energy from a ground state and a spin-polarised core-hole run (80 atoms, 4 k-points): 17 min on 32 vCPUs (AMD EPYC).", "r²SCAN single point (20 atoms, 16 k-points): 11 s on 4 vCPUs (AMD EPYC).", "r²SCAN ΔSCF core-level binding energy from a ground state and a spin-polarised core-hole run (80 atoms, 4 k-points): 72 s on 16 vCPUs (AMD EPYC).", "Together these used 9.3 vCPU-hours."]}}